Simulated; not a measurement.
{"formula": "Sc6RuAl", "space_group": "I4/mmm", "property": "magnetic ground state among collinear orders", "method": {"name": "r²SCAN", "program": "dft", "known_error": "On metals with no moment on V to Ni or in an f shell in our tests, it told rightly whether a magnet has a net moment or is an antiferromagnet in 4 of 7, gave moments to 7 of 18 that have no magnetic order, and made weak magnets' moments several times too large. Its competing phases and elements may have used any of our builds. Put on one zero, their energies agreed within 0.13 meV per atom in nine of ten, but about one magnetic run in fifty ended in another state."}, "notes": ["The moments are spins alone, and a site's is that within a sphere whose radius is about 0.4 of its atom's shortest bond.", "A label such as Sc1 counts that element's sites, in the structure's order.", "r²SCAN can give a metal moments that are too large, or that the real one lacks, and can choose the wrong order."], "caution": "Some of these results are doubtful; see the notes after them.", "structure": {"cell": {"a": 4.613, "c": 16.212}, "sites": [["Sc", "4e", 0, 0, 0.2518], ["Sc", "8g", 0, 0.5, 0.1016], ["Ru", "2a", 0, 0, 0], ["Al", "2b", 0, 0, 0.5]], "relaxed_in": "r²SCAN", "starting_structure": "a calculated one from the Alexandria database"}, "values": {"magnetic_order": "antiferromagnetic", "kind_of_order_is_decided_in_this_method": false, "net_moment_μB_per_formula_unit": 0.0, "site_moments_μB": {"Sc1": [0.64, -0.64], "Sc2": [0.2, -0.2, 0.0], "Ru": [0.06, -0.06]}, "list_of_orders": [{"order": "parallel spins", "energy_meV_per_magnetic_atom": 0}, {"order": "spins opposed in none of the Sc1–Sc1 pairs at 3.27 Å, none at 4.63 Å and all at 7.94 Å", "energy_meV_per_magnetic_atom": 7.4}, {"order": "the ground state's order (spins opposed in 1/4 of the Sc1–Sc1 pairs at 3.27 Å, half at 4.63 Å and none at 7.94 Å)", "energy_meV_per_magnetic_atom": 12.9}, {"order": "spins opposed in half of the Sc1–Sc1 pairs at 3.27 Å, half at 4.63 Å and none at 7.94 Å", "energy_meV_per_magnetic_atom": 23}]}, "ground_state": {"method": "r²SCAN", "program": "dft", "energy_above_hull_meV_per_atom": 89}, "notes_on_the_results": {"notes": ["By their coarse meshes of k-points, the list's energies can be several meV off.", "The magnetic order is undecided, since the lowest states are too close to rank with confidence. One of them has a net moment of 3.2 μB per formula unit, and the values are for another. Spins are opposed in 1/4 of the Sc1–Sc1 pairs at 3.26 Å and in half at 4.61 Å. The spins form (110) layers 3.3 Å apart, two up and two down.", "This is the lowest state found from ten collinear starts. The list's distances and energies, per magnetic atom, are from rougher runs with fewer k-points, on the structure relaxed from parallel spins. With the two compared states relaxed and with the full k-points, this state lies 1.0 meV per magnetic atom below parallel spins. The list leaves out further states, from +29 up. The atoms that count as magnetic here are 1/3 of the Sc.", "In its magnetic order, a distortion shifts atoms by up to 0.05 Å, which is averaged out in the structure that is given."]}}